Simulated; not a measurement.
{"formula": "MoNiAsO", "space_group": "P4/nmm", "property": "magnetic moments under pressure", "method": {"name": "r²SCAN, from cells of slightly less and more volume with the shape and atoms relaxed, at 0 K", "program": "dft", "known_error": "In our tests of r²SCAN on three strongly magnetic metals, the net moment's fall with pressure was within 12% of the measured one in two of them, but three times too small in YFe₂, and in 29 crystals whose d ln m/d ln V was 1 or more, another meta-GGA found no magnetic order in half, and typically differed by a factor of two in the rest."}, "notes": ["The remaining notes are on the crystal's structure and ground state.", "r²SCAN can give a metal moments that are too large, or that the real one lacks, and can choose the wrong order."], "caution": "Some of these results are doubtful; see the notes after them.", "values": {"log_moment_slope_with_log_volume": null, "hydrostatic_bulk_modulus_GPa": null}, "structure": {"origin_choice": 2, "cell": {"a": 3.463, "c": 8.159}, "sites": [["Mo", "2c", 0.25, 0.25, 0.3465], ["Ni", "2a", 0.75, 0.25, 0], ["As", "2c", 0.25, 0.25, 0.805], ["O", "2b", 0.75, 0.25, 0.5]], "relaxed_in": "r²SCAN", "starting_structure": "a calculated one from the Open Quantum Materials Database"}, "ground_state": {"method": "r²SCAN", "program": "dft", "energy_above_hull_meV_per_atom": 392, "magnetic_order": "antiferromagnetic", "kind_of_order_is_decided_in_this_method": false}, "notes_on_the_results": {"notes": ["Under pressure no slope is given, since this state's structure is not its own minimum.", "Its elastic constants didn't settle whether the structure is mechanically stable, and these results are for it with its symmetry kept.", "The remaining notes are on the crystal's structure and ground state.", "Relaxing the crystal in its magnetic order failed or led to another order, so its structure is not its own minimum.", "In the search of magnetic orders, one start lost its moments as it relaxed, and ended about 20 meV per atom below the ground state that is given, in another structure. So the crystal has a lower form."]}}